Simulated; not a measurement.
{"step": "Si–Si + H₂O → Si–OH + H–Si", "site": "a vacancy of O", "place": "0.5 Å into the amorphous SiO₂ from interface 1, the upper (001) face of Si under SiO₂", "stack": "HfO₂/SiO₂ on Si(001) (model 2)", "series": ["the step Si–Si + H₂O → Si–OH + H–Si, at the O vacancy of amorphous SiO₂ in a stack of HfO₂/SiO₂ on Si(001) (model 2), by its depth at interface 1, the upper (001) face of Si under SiO₂"], "model": "The clean cell has 289 atoms and is 10.9 × 10.9 Å in the plane. It repeats 16 Å of Si, 6 Å of amorphous SiO₂, 11 Å of amorphous HfO₂ and 6 Å of amorphous SiO₂, with no vacuum. The cell is a periodic stack of 16 Å of Si(001), at its own r²SCAN lattice in the plane, and 11 Å of amorphous HfO₂, of about 9.3 g/cm³, with 6 Å of amorphous SiO₂ between them on each side. The channel's two faces have 24 Si–O and 4 Si–H bonds, and 2 Si–Si between their own atoms. The film has just enough oxygen to close every shell. The learned potentials NEP89 and PET-MAD melted the film and cooled it over about 160 ps, with restraints that kept the faces' chosen bonds, the layers and a small dipole, and kept it from crystallising. It was chosen from several such quenches for a clean gap and a weak field in the channel, in r²SCAN. r²SCAN made and undid 48 defects in it, to let it settle, and relaxed its atoms and its period. A real interface has many local structures, and this is only one model. The disorder of so small a cell leaves a built-in field of about 0.6 V/nm in the film, in HSE06, which shifts its levels with depth.", "method": "Plane-wave PAW DFT in our DFT code, with waves that fade out about a cutoff of 510 eV and end at 561, the one k-point (¼, ¼, ¼) and 0.01 eV of Gaussian smearing. A model of springs sketched routes for this step, with its possible partners and the sides from which they meet. PET-MAD and another learned potential followed those, and proposed 8 routes. The meta-GGA r²SCAN took a single point at each one's top, and relaxed the ends of each, with all atoms free in a fixed lattice. It ran a climbing-image nudged elastic band of five inner images on 3 of them, and the one with about the lowest top is given, with a preference for the named bonds and for low ends. The screened hybrid HSE06 then relaxed that route's ends and band again. The values in the double range-separated hybrid HISS are single points on HSE06's structures. The values in r²SCAN+rVV10 and the GGA RPBE are single points on r²SCAN's structures. The periodic images of each stage's fitted dipole are removed by this study's own model of layered dielectrics. Every functional's start, top and end were solved with a search for lower electronic states. This is one step at one site of one model, and another mechanism can be lower. The energies have no vibrations, tunnelling or temperature.", "known_errors": "Against 10 measured activation energies of H₂'s reaction with dangling bonds and of the H's loss, with zero-point terms, HSE06 was 0.35 eV off on average (16% of their size). That missed our marks, but beat predicting no change between like cases. The others' mean misses were: HISS 0.36 eV (17%), r²SCAN 0.39 eV (18%). At the Si and Ge of a channel, its barriers counted from H₂ in the gas were on average 0.33 eV too low (21%), and its energies to free an H atom 0.48 eV too high (18%). Some of the measured barriers count from H₂ dissolved in the oxide, which could move that first error by 0.1 eV (6%) either way. Those are all in Si, SiGe, SiC or SiO₂, and no other material's, passivant's or step's energy was checked. In 162 cases drawn at random, a wider search from another seed found a top over 0.1 eV lower in r²SCAN for 11, by up to 1.05 eV (65% of its barrier). In 124 cases, VASP's r²SCAN barrier on the same structures differed by 0.01 eV on average (0.9%). A site alone was relaxed once from the clean stack's structure, with no search for lower forms. ", "notes": ["In HSE06 and r²SCAN the step between the relaxed ends differs from its name, as Si216–O290 also forms.", "The two paths differ in whether Hf125–O174 changes, so some of the functionals' spread may come from that."], "conventions": "The reaction energy is the end's less the start's. Each is this route's own local minimum, with the reactants or the products side by side, and their lowest form can lie well under it. Atoms keep their numbers in the clean stack, but for added ones and the site's own H, which follow those, and z runs across the layers. Each near atom is given in one periodic image, so a bond may cross the cell's edge. An IAO charge is an atom's charge in our DFT code's intrinsic atomic orbitals.", "bonds_in_HSE06": {"broken": ["Si91–Si216", "O290–H292"], "formed": ["Si91–O290", "Hf125–O174", "Si216–O290", "Si216–H292"]}, "barrier_eV": {"HSE06": 2.57, "HISS": 2.73, "r²SCAN": 2.45, "r²SCAN+rVV10": 2.43, "RPBE": 2.52}, "reverse_barrier_eV": {"HSE06": 2.4, "HISS": 2.67, "r²SCAN": 2.39, "r²SCAN+rVV10": 2.38, "RPBE": 1.99}, "reaction_energy_eV": {"HSE06": 0.17, "HISS": 0.06, "r²SCAN": 0.07, "r²SCAN+rVV10": 0.05, "RPBE": 0.53}, "eV over the neutral site alone and H₂O in the gas": {"start": {"HSE06": -0.23, "HISS": -0.27, "r²SCAN": -0.4, "r²SCAN+rVV10": -0.6, "RPBE": 0.02}, "top": {"HSE06": 2.34, "HISS": 2.46, "r²SCAN": 2.05, "r²SCAN+rVV10": 1.84, "RPBE": 2.55}, "end": {"HSE06": -0.06, "HISS": -0.21, "r²SCAN": -0.34, "r²SCAN+rVV10": -0.55, "RPBE": 0.56}}, "agreement_of_the_functionals": {"spread_of_the_barrier": "0.30 eV, or 12% of HSE06's barrier", "all_give_the_reaction_energy_one_sign": true}, "paths": {"HSE06": {"distance_along_it_angstrom": [0.0, 0.53, 2.21, 3.57, 4.87, 5.52, 7.3], "uncorrected_energy_eV": [0.0, 0.02, 0.43, 2.58, 1.26, 0.86, 0.17], "lengths_angstrom": {"Si91–Si216": [2.36, 2.36, 2.41, 2.72, 3.09, 3.05, 2.87], "Si91–O290": [3.42, 3.21, 2.57, 1.89, 1.68, 1.67, 1.71], "Hf125–O174": [2.91, 2.88, 2.77, 2.74, 2.74, 2.75, 2.6], "Si216–O290": [3.69, 3.54, 3.16, 3.01, 3.09, 2.74, 1.9], "Si216–H292": [3.88, 3.55, 2.5, 1.68, 1.45, 1.46, 1.52], "O290–H292": [0.96, 0.96, 0.96, 1.34, 2.19, 2.19, 2.11]}}, "r²SCAN": {"distance_along_it_angstrom": [0.0, 0.97, 2.39, 3.69, 4.79, 6.37, 7.56], "uncorrected_energy_eV": [0.0, 0.05, 0.49, 2.46, 1.35, 0.42, 0.06], "lengths_angstrom": {"Si91–Si216": [2.35, 2.36, 2.42, 2.7, 3.11, 2.98, 2.88], "Si91–O290": [3.32, 3.13, 2.67, 1.91, 1.7, 1.68, 1.71], "Si216–O290": [3.6, 3.49, 3.25, 3.03, 3.25, 2.38, 1.9], "Si216–H292": [3.77, 3.36, 2.46, 1.68, 1.45, 1.48, 1.52], "O290–H292": [0.96, 0.96, 0.96, 1.35, 2.15, 2.15, 2.11]}}}, "hydrogen's_vibrations_in_r²SCAN": {"moving_atoms_with_all_others_held": ["H292"], "harmonic_modes_per_cm": {"start": [321, 1151, 3689], "top": ["1031i", 857, 1780], "end": [646, 1353, 1930]}, "zero_point_energy_to_add_eV": {"barrier": {"H": -0.156, "D": -0.111}, "reverse_barrier": {"H": -0.08, "D": -0.057}, "reaction_energy": {"H": -0.076, "D": -0.054}}}, "rates": {"about": "Estimates as (kT/h) exp(−barrier/kT), with any zero-point term above, and with no entropy or tunnelling. They are for atoms that already lie as at that end, so the supply of a reactant isn't in them. A barrier under 0.15 eV has none, nor has a path with no top between its ends, or an end that is held or that lies over a dip. The isotope ratio is from the harmonic partition functions of the modes above. An error of 0.1 eV is a factor of 18 at 125 °C, and of 6 at 400 °C.", "forward at 125 °C": {"log10_per_second": {"HSE06": -17.6, "HISS": -19.7, "r²SCAN": -16.1, "r²SCAN+rVV10": -15.9, "RPBE": -17.0}, "spread_in_decades": 3.8, "rate_over_that_with_D_for_every_moving_H": 4.5}, "forward at 400 °C": {"log10_per_second": {"HSE06": -4.9, "HISS": -6.1, "r²SCAN": -4.0, "r²SCAN+rVV10": -3.9, "RPBE": -4.6}, "spread_in_decades": 2.2, "rate_over_that_with_D_for_every_moving_H": 2.6}, "reverse at 125 °C": {"log10_per_second": {"HSE06": -16.4, "HISS": -19.9, "r²SCAN": -16.3, "r²SCAN+rVV10": -16.2, "RPBE": -11.3}, "spread_in_decades": 8.6, "rate_over_that_with_D_for_every_moving_H": 2.1}, "reverse at 400 °C": {"log10_per_second": {"HSE06": -4.2, "HISS": -6.2, "r²SCAN": -4.1, "r²SCAN+rVV10": -4.1, "RPBE": -1.2}, "spread_in_decades": 5.0, "rate_over_that_with_D_for_every_moving_H": 1.7}}, "electrons_in_HSE06": {"gap of Si, eV": 1.13, "start": {"iao_charges": {"O290": -0.81, "H291": 0.39, "H292": 0.39, "Si216": 1.41, "Si91": 0.52}}, "top": {"iao_charges": {"O290": -0.81, "H291": 0.4, "H292": 0.13, "Si216": 1.44, "Si91": 0.86}}, "end": {"iao_charges": {"O290": -0.77, "H291": 0.43, "H292": -0.22, "Si216": 1.59, "Si91": 0.99}}}, "ends_in_HSE06": {"start": [{"atom": "O290", "bonds_angstrom": {"H292": 0.96, "H291": 0.963}, "bond_angles_degrees": [104.5]}, {"atom": "H291", "bonds_angstrom": {"O290": 0.963}}, {"atom": "H292", "bonds_angstrom": {"O290": 0.96}}, {"atom": "Si216", "bonds_angstrom": {"O103": 1.626, "O221": 1.637, "O243": 1.658, "Si91": 2.357}, "bond_angles_degrees": [104.5, 105.8, 107.5, 109.6, 110.8, 118.3]}, {"atom": "Si91", "bonds_angstrom": {"O99": 1.661, "Si81": 2.353, "Si216": 2.357, "Si88": 2.391}, "bond_angles_degrees": [103.9, 104.8, 106.2, 109.8, 114.1, 118.3]}], "end": [{"atom": "O290", "bonds_angstrom": {"H291": 0.964, "Si91": 1.71, "Si216": 1.901}, "bond_angles_degrees": [105.4, 122.4, 129.3]}, {"atom": "H291", "bonds_angstrom": {"O290": 0.964}}, {"atom": "H292", "bonds_angstrom": {"Si216": 1.525}}, {"atom": "Si216", "bonds_angstrom": {"H292": 1.525, "O221": 1.645, "O243": 1.654, "O103": 1.663, "O290": 1.901}}, {"atom": "Si91", "bonds_angstrom": {"O99": 1.632, "O290": 1.71, "Si81": 2.354, "Si88": 2.39}, "bond_angles_degrees": [93.5, 104.1, 108.2, 110.9, 115.1, 122.4]}]}, "near_atoms_in_HSE06_angstrom": {"start": {"H292": [0.99, -2.19, 1.06], "O290": [0.07, -2.11, 0.8], "Si216": [0.25, 1.53, 0.2], "Si91": [-0.92, 0.29, -1.43], "H291": [-0.35, -1.64, 1.53], "O243": [1.25, 0.71, 1.24], "O221": [-0.91, 2.33, 1.03], "O99": [-2.07, -0.78, -0.92], "Si81": [0.72, -0.83, -2.7], "O103": [1.19, 2.64, -0.52], "Si90": [2.74, -1.63, -1.63], "Si162": [2.21, 1.25, 2.43], "O101": [3.11, -2.05, -0.05], "O245": [-1.18, -1.12, 3.44], "Si88": [-2.15, 1.93, -2.66], "Si201": [-1.38, 2.95, 2.43], "Si94": [-3.09, -1.99, -1.4], "O152": [-1.74, 1.68, 3.44], "O153": [1.17, 1.61, 3.66], "Si92": [2.06, 3.39, -1.69], "O241": [3.04, 2.51, 1.8], "H100": [-0.25, -4.54, -0.37], "Si76": [1.93, 0.54, -4.22], "O283": [-3.0, -2.87, 2.51], "Si73": [-0.63, -2.17, -4.16], "Si84": [3.34, 1.88, -2.93], "O136": [2.82, -3.36, 2.03], "Si259": [-2.01, -2.5, 3.75], "O180": [-0.24, 3.84, 3.08], "Si196": [3.93, -3.13, 0.84], "Si75": [-0.82, 3.21, -4.18], "Si80": [-3.48, 0.57, -4.09], "O178": [-0.94, -3.75, 3.96], "Si83": [0.58, 4.64, -2.97], "Si270": [2.84, -4.57, 3.07], "O174": [4.32, 4.94, 6.4], "Hf125": [-4.96, -4.34, 8.22]}, "top, those over 0.1 Å from the start": {"H292": [0.0, 0.0, 0.0], "O290": [-0.32, -1.29, -0.14], "Si216": [0.37, 1.61, 0.3], "Si91": [-0.99, -0.04, -1.38], "H291": [-0.92, -1.5, 0.59], "O243": [1.37, 0.83, 1.35], "O99": [-2.5, -0.69, -1.16], "Si162": [2.32, 1.34, 2.54], "Si88": [-2.12, 1.86, -2.55], "Si94": [-3.32, -2.07, -1.51], "O153": [1.27, 1.68, 3.76], "O241": [3.14, 2.59, 1.9], "O174": [4.44, 5.04, 6.49]}, "end, those over 0.1 Å from the start": {"H292": [0.37, 1.44, -1.23], "O290": [-0.64, 0.23, 0.17], "Si216": [0.49, 1.75, 0.25], "Si91": [-1.13, 0.12, -1.47], "H291": [-1.11, -0.23, 0.88], "O243": [1.46, 0.86, 1.25], "O221": [-0.76, 2.55, 0.97], "O99": [-2.31, -0.96, -1.15], "Si81": [0.62, -0.89, -2.69], "O103": [1.48, 3.04, -0.11], "Si162": [2.36, 1.32, 2.49], "O245": [-1.13, -1.03, 3.42], "Si88": [-2.26, 1.9, -2.6], "Si201": [-1.25, 3.06, 2.41], "Si94": [-3.33, -2.17, -1.55], "O152": [-1.64, 1.76, 3.37], "O153": [1.3, 1.71, 3.69], "Si92": [2.1, 3.51, -1.54], "O241": [3.3, 2.53, 1.95], "H100": [-0.37, -4.43, -0.41], "O283": [-2.94, -2.77, 2.42], "Si84": [3.23, 1.91, -2.85], "Si259": [-1.94, -2.43, 3.69], "O180": [-0.14, 3.93, 3.12], "O178": [-0.87, -3.68, 3.88], "O174": [4.52, 5.08, 6.52]}}, "other_routes_in_r²SCAN": ["Its top lies 0.08 eV over the given one's, and in it Si91–O290 also forms, Si216–H292 also forms and Si91–H292 doesn't change as named.", "Its top lies 0.03 eV over the given one's, and in it Si91–O290 also forms, Si216–H292 also forms and Si91–H292 doesn't change as named."], "run_times": ["r²SCAN relaxation in our DFT code (289 atoms): 183 s on 16 vCPUs (AMD EPYC).", "r²SCAN single point with a search for lower states in our DFT code, 5 runs (288 to 291 atoms): 187 to 273 s each on 32 vCPUs (AMD EPYC).", "sketches of the reaction's routes from a model of springs: 7 s on 2 vCPUs (AMD EPYC).", "searches for saddles and their ends with a learned potential, and not DFT (291 atoms): 188 s on one shared H100.", "r²SCAN single point in our DFT code, 8 runs (291 atoms): 108 to 234 s each on 16 vCPUs (AMD EPYC, Intel Xeon).", "r²SCAN relaxation of a reaction's end in our DFT code, 17 runs (288 to 291 atoms): 255 to 1,142 s each on 16 vCPUs (AMD EPYC, AMD EPYC 9755, Intel Xeon, Intel Xeon 6975P-C).", "search of the reaction's routes with the learned potential PET-MAD (291 atoms): 1,195 s on 16 vCPUs (AMD EPYC).", "r²SCAN elastic band in our DFT code, 3 runs (291 atoms): 1,536 to 2,025 s each on 32 vCPUs (AMD EPYC, Intel Xeon).", "HSE06 relaxation in our DFT code (289 atoms): 627 s on 32 vCPUs (AMD EPYC).", "HSE06 single point with a search for lower states in our DFT code (289 atoms): 73 s on one H200.", "HSE06 relaxation of a reaction's end in our DFT code, 2 runs (288 to 291 atoms): 26 to 42 s each on one H100.", "HSE06 relaxation of a reaction's end in our DFT code (291 atoms): 483 s on 32 vCPUs (AMD EPYC).", "HSE06 elastic band in our DFT code (291 atoms): 270 s on one H100.", "HSE06 single point with a search for lower states in our DFT code, 4 runs (288 to 291 atoms): 76 to 77 s each on one H100.", "HISS single point with a search for lower states in our DFT code, 4 runs (288 to 291 atoms): 95 to 97 s each on one H100.", "HISS single point with a search for lower states in our DFT code (289 atoms): 122 s on one H200.", "RPBE single point with a search for lower states in our DFT code, 5 runs (288 to 291 atoms): 96 to 282 s each on 32 vCPUs (AMD EPYC, Intel Xeon).", "r²SCAN+rVV10 single point with a search for lower states in our DFT code, 5 runs (288 to 291 atoms): 141 to 269 s each on 32 vCPUs (AMD EPYC, Intel Xeon).", "r²SCAN displacements of hydrogen in our DFT code, 3 runs (291 atoms): 446 to 550 s each on 16 vCPUs (AMD EPYC 9755, Intel Xeon 6975P-C)."]}